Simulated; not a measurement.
{"formula": "BaZr5N7", "space_group": "Cmcm", "property": "orbital make-up of the electronic states", "method": {"name": "r²SCAN, with Löwdin's projections of the states", "program": "our DFT code", "known_error": "In our tests on 61 crystals, our DFT code and VASP agreed within 0.05 eV on a centre and 1 point on a share nine times in ten, but another choice of orbitals often changes a share by 10 to 60% of itself, and typically moves a centre by 0.1 eV, or by 0.3 for an early metal's d and 0.7 for a metal's p."}, "notes": ["Our DFT code projects the states on free atoms' orbitals, made orthogonal by Löwdin's method, and our own script averages over energy, so counts and shares are approximate.", "A shell's centre is the mean energy of the middle 80% of its filled states, over all its element's atoms, and its marks are the means around their 10% and 90% points. Its count includes its share of the bonds, so a formally empty shell has one too.", "What a shell has below the lowest energy that is counted, as in the 2s bands of N, O and F, is left out, so its count can be short.", "Energies are from the Fermi level, and states are counted down to −12 eV, or −17 for Ba 5p. A shell may have gaps between its marks, so its centre is a mean and needn't be a level. Weight in a distant band can pull a mark far out, and the centre too.", "Densities of states are of both spins, and are converged to about 5%, except beside narrow peaks and in dips. Those at the Fermi level are averaged over about 0.1 eV, so beside a steep edge they take in its tail.", "The rest of the states lies in shells that aren't named, such as most elements' outer s, or in no orbital, as between the atoms. Most metals' empty p shells aren't projected on, so their neighbours' counts and shares take in part of that weight.", "The empty d shell of Ba is projected on for the shares, and not for the counts.", "The d shell of Ba is wide enough to take in part of the neighbours' states, so its weight at the Fermi level can be too high.", "These states are calculated without spin–orbit coupling, which would split Ba 5p."], "values": {"filled_shells": {"Ba 5p": {"electrons_per_atom": 5.9, "centre_eV": -12.93, "lower_mark_eV": -15.2, "upper_mark_eV": -10.6}, "Zr 4d": {"electrons_per_atom": 2.1, "centre_eV": -4.48, "lower_mark_eV": -6.0, "upper_mark_eV": -2.1}, "N 2p": {"electrons_per_atom": 4.2, "centre_eV": -4.09, "lower_mark_eV": -5.8, "upper_mark_eV": -2.4}}, "states_at_the_fermi_level_per_eV_per_atom": 0.15, "mean_states_per_eV_per_atom_in_ranges_from_the_fermi_level": {"−1.5 to 0 eV": 0.05, "−0.3 to 0 eV": 0.089, "0 to 0.3 eV": 0.15, "0 to 1.5 eV": 0.3}, "shares_at_the_fermi_level_percent": {"Zr 4d": 77, "N 2p": 17, "Ba 5d": 3, "the rest": 3}, "states_at_the_fermi_level_per_eV_per_atom_of_its_element": {"Ba 5d": 0.053, "Zr 4d": 0.3, "N 2p": 0.046}}, "structure": {"cell": {"a": 3.252, "b": 10.88, "c": 20.058}, "sites": [["Ba", "4c", 0, 0.2189, 0.25], ["Zr", "4a", 0, 0, 0], ["Zr", "8f", 0, 0.262, 0.5743], ["Zr", "8f", 0, 0.4716, 0.1526], ["N", "4c", 0, 0.525, 0.25], ["N", "8f", 0, 0.0953, 0.101], ["N", "8f", 0, 0.1591, 0.6587], ["N", "8f", 0, 0.3645, 0.0313]], "relaxed_in": "r²SCAN", "starting_structure": "a calculated one from the Alexandria database"}, "ground_state": {"method": "r²SCAN", "program": "our DFT code", "energy_above_hull_meV_per_atom": 6, "magnetic_order": "none"}, "notes_on_the_results": {"notes": ["Within 1.5 eV of the Fermi level the density of states, per eV and atom and averaged over about 0.1 eV, is highest (0.57) at the upper end of that range. Within 1.5 eV of the Fermi level it is lowest (0.027) at the lower end of that range."]}, "run_times": {"this_property": ["Our DFT code, r²SCAN single point with density of states, 2 runs (26 atoms, 363 k-points, 1,764-point k-mesh for the density of states): 2.1 to 3.4 min each on 16 vCPUs.", "Of these, the runs added for the analysis of the shells (methods run: r²SCAN) used 33 vCPU-minutes.", "Of these, the runs added for the analysis of the Fermi level (methods run: r²SCAN) used 55 vCPU-minutes.", "A calculation may also rest on runs that weren't added for it."]}}